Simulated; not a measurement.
{"formula": "Ti3Co", "space_group": "Cmcm", "property": "magnetic moments under pressure", "method": {"name": "r²SCAN, from cells of slightly less and more volume with the shape and atoms relaxed, at 0 K", "program": "dft", "known_error": "In our tests of r²SCAN on three strongly magnetic metals, the net moment's fall with pressure was within 12% of the measured one in two of them, but three times too small in YFe₂, and in 29 crystals whose d ln m/d ln V was 1 or more, another meta-GGA found no magnetic order in half, and typically differed by a factor of two in the rest."}, "notes": ["The remaining notes are on the crystal's structure and ground state.", "r²SCAN puts the magnetic metals Cr, Fe and Co too low in energy beside many of their compounds, so one that has been made can seem unstable, most of all where that element is among its competing phases.", "r²SCAN can give a metal moments that are too large, or that the real one lacks, and can choose the wrong order."], "caution": "The crystal's structure or ground state is in some doubt; see the notes after the results.", "values": {"log_moment_slope_with_log_volume": 3.15, "hydrostatic_bulk_modulus_GPa": 129}, "structure": {"cell": {"a": 2.901, "b": 9.992, "c": 8.476}, "sites": [["Ti", "4c", 0, 0.0745, 0.25], ["Ti", "8f", 0, 0.3693, 0.0522], ["Co", "4c", 0, 0.7718, 0.25]], "relaxed_in": "r²SCAN", "starting_structure": "a calculated one from the Alexandria database"}, "ground_state": {"method": "r²SCAN", "program": "dft", "energy_above_hull_meV_per_atom": 66, "magnetic_order": "antiferromagnetic", "kind_of_order_is_decided_in_this_method": false}, "notes_on_the_results": {"notes": ["With 2% less and more volume (steps of 0.02 in ln V), and the shape and atoms relaxed, in the same magnetic order, the pressure changes by +2.69 and −2.49 GPa, which is a bulk modulus of 129 GPa. Each 1% of volume changes a by 0.37%, b by 0.32% and c by 0.31%.", "The integral of the spin density's size, which is 0.29 μB per atom, changes by −6.66% when squeezed and by +5.94% when stretched, so d ln m/d ln V is 3.15.", "The remaining notes are on the crystal's structure and ground state.", "The magnetic order is undecided, since the lowest states are too close to rank with confidence."]}, "run_times": {"this_property": ["r²SCAN relaxation in a fixed cell, 8 runs (16 atoms, 390 k-points, spin-polarised): from 42 s (3 steps) to 95 s (4 steps) on 16 vCPUs, summing to 8.7 min."]}}